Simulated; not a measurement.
{"formula": "MgNiIrSn", "space_group": "F-43m", "property": "Mössbauer parameters", "of": {"nucleus": "193Ir"}, "method": {"name": "r²SCAN", "program": "dft", "known_error": "In our tests its isomer shifts missed 7 measured ones by 0.12 mm/s on average, of a range of 2.5, but none was in an alloy."}, "notes": ["The parameters are for atoms at rest. They are calculated with harder PAW data than usual. Velocities are for the γ ray of 73 keV.", "The isomer shift is against Ir metal, from the density at the nucleus by a straight line that is fitted to the measured shifts of 7 sites. So few sites make the known error itself unsure, and five of them are complex ions, which we calculated in salts of our own choice.", "The values leave out spin–orbit coupling."], "caution": "The crystal's structure or ground state is in some doubt; see the notes after the results.", "values": {"sites": {"Ir": {"isomer_shift_mm_per_s": -0.16, "quadrupole_splitting_mm_per_s": 0}}}, "structure": {"cell": {"a": 6.241}, "sites": [["Mg", "4a", 0, 0, 0], ["Ni", "4c", 0.25, 0.25, 0.25], ["Ir", "4d", 0.75, 0.75, 0.75], ["Sn", "4b", 0.5, 0.5, 0.5]], "relaxed_in": "r²SCAN", "starting_structure": "a calculated one from the Alexandria database"}, "ground_state": {"method": "r²SCAN", "program": "dft", "energy_above_hull_meV_per_atom": 63, "magnetic_order": "none", "kind_of_order_is_decided_in_this_method": false}, "notes_on_the_results": {"notes": ["By Löwdin's projections, Ir's d orbitals hold 8.49 electrons. These counts move charge from anions to cations, so they compare only between sites with like neighbours, and to about 0.03 electron.", "The remaining notes are on the crystal's structure and ground state.", "The magnetic order is undecided, since the lowest states are too close to rank with confidence."]}, "run_times": {"this_property": ["r²SCAN single point with electric field gradients, 2 runs (4 atoms, 800 eV cutoff): 86 s (19×19×19 k-mesh) and 2.8 min (25×25×25 k-mesh) on 4 vCPUs (Intel Xeon).", "r²SCAN single point (4 atoms, 15×15×15 k-mesh): 34 s on 4 vCPUs (Intel Xeon).", "Together these used 19 vCPU-minutes."]}}